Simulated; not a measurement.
{"formula": "Hf2Ga3", "space_group": "Fdd2", "property": "dilute substitutional solute", "of": {"solute": "Al"}, "method": {"name": "r²SCAN supercell, relaxed in a fixed cell and corrected for its strain", "program": "dft", "known_error": "In pure non-magnetic metals, plain r²SCAN missed 22 measured heats of solution by 0.13 eV on average and up to 0.5, 32 changes of volume by 0.6 Å³ and up to 3.8, with transition metals' the worst, and 18 bindings with a vacancy by 0.07 eV and up to 0.2, and all three heats at saturation were 0.3 to 0.7 eV too high; no compound was checked."}, "notes": ["One atom of Al took the place of one of Ga or Hf in a supercell of 60 atoms that repeats every 9.4 Å, and the atoms were relaxed in the fixed cell. Each of three unlike sites was calculated.", "An element's sites are numbered in the order in which the structure lists them.", "The values leave out spin–orbit coupling."], "values": {"replaces": "Ga", "site": ["Ga", "8a", 0, 0, 0.1327], "heat_of_solution_from_its_element_eV": -0.4, "chemical_potential_of_the_replaced_atom_for_that_heat_from_its_element_eV": -0.39, "heat_of_solution_at_saturation_eV": 0.01, "change_of_volume_Å3_per_solute_atom": 0.4}, "structure": {"cell": {"a": 9.363, "b": 13.62, "c": 5.449}, "sites": [["Hf", "16b", 0.0689, 0.1977, 0], ["Ga", "8a", 0, 0, 0.1327], ["Ga", "16b", 0.0699, 0.1155, 0.5102]], "relaxed_in": "r²SCAN", "starting_structure": "a measured one from the Crystallography Open Database"}, "ground_state": {"method": "r²SCAN", "program": "dft", "energy_above_hull_meV_per_atom": 0, "magnetic_order": "none"}, "notes_on_the_results": {"notes": ["Its heat of solution on Ga1 is −0.40 eV, counted from fcc Al (space group Fm-3m), so dissolving it gives off heat. That is for the growth of the host that favours the solute most, with a chemical potential, counted from the element at 0 K, of −0.39 eV for Ga, in equilibrium with solid HfGa (structure by analogy). The heat would be −0.24 eV on Ga2 and 1.18 eV on Hf, in the growth that favours each. So those differences needn't be site preferences. The Al prefers the site of Ga1 to that of Hf by 1.86 eV where the host is grown poorest in Ga, and the site of Ga1 to that of Hf by 1.40 eV where it is poorest in Hf. At saturation the heat on Ga1 is 0.01 eV, with chemical potentials, counted from the elements at 0 K, of −0.26 eV for Al and −0.23 eV for Ga, in equilibrium with solid Hf₂Ga₂Al from OQMD. That heat depends on how stable solid Hf₂Ga₂Al really is, for which only a predicted structure was used. With little or no cost even then, it may dissolve far beyond the dilute limit, or form a compound that isn't listed.", "With the Al on Ga1, relaxing moves the nearest atoms: 4 Ga by 0.02 Å outwards on average; 4 Hf by 0.01 Å inwards on average. The Al ends 0.12 Å off the site, and as nearest neighbours has 4 Ga at 2.56 to 2.62 Å and 4 Hf at 2.84 to 2.90 Å. By the cell's stress and the host's bulk modulus, each atom of Al would swell the crystal by 0.4 Å³, or 3% of a mean atom's volume. This state has no moments, and no run started with one on the solute.", "On Ga2 the Al would change the volume by +0.9 Å³, and has 4 Ga at 2.59 to 2.71 Å and 6 Hf at 2.85 to 2.98 Å. On Hf it would change the volume by −1.4 Å³, and has 9 Ga at 2.78 to 3.12 Å and 4 Hf at 3.09 to 3.45 Å.", "No site between the atoms was calculated. Each cell was relaxed again after the Al had been pushed 0.3 Å off its place, so that no symmetry could hold it. That gained no more than 0.02 eV. A lower form may still have been missed. Zero-point motion and the entropy of vibrations are left out."]}, "run_times": {"this_property": ["Choice of a supercell: 3 s on 16 vCPUs (AMD EPYC).", "r²SCAN single point, 6 runs: from 14 s (10 atoms, 864 k-points) to 8.5 min (60 atoms, 144 k-points) on 16 vCPUs (AMD EPYC), summing to 20 min.", "r²SCAN relaxation in a fixed cell, 9 runs (60 atoms, 3×3×3 k-mesh): from 92 s to 3.2 min (both of those: 4 steps) on 16 vCPUs, summing to 20 min.", "Together these used 11 vCPU-hours.", "Its runs, timed or not, include those on the perfect crystal, but not any shared ones behind its elements' energies and its competing phases."]}}